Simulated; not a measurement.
{"formula": "Sc4Mg3In2", "space_group": "P-3m1", "property": "orbital make-up of the electronic states", "method": {"name": "r²SCAN, with Löwdin's projections of the states", "program": "our DFT code", "known_error": "In our tests on 61 crystals, our DFT code and VASP agreed within 0.05 eV on a centre and 1 point on a share nine times in ten, but another choice of orbitals often changes a share by 10 to 60% of itself, and typically moves a centre by 0.1 eV, or by 0.3 for an early metal's d and 0.7 for a metal's p."}, "notes": ["Our DFT code projects the states on free atoms' orbitals, made orthogonal by Löwdin's method, and our own script averages over energy, so counts and shares are approximate.", "A shell's centre is the mean energy of the middle 80% of its filled states, over all its element's atoms, and its marks are the means around their 10% and 90% points. Its count includes its share of the bonds, so a formally empty shell has one too.", "Energies are from the Fermi level, and states are counted down to −17 eV. A shell may have gaps between its marks, so its centre is a mean and needn't be a level. Weight in a distant band can pull a mark far out, and the centre too.", "Densities of states are of both spins, and are converged to about 5%, except beside narrow peaks and in dips. Those at the Fermi level are averaged over about 0.1 eV, so beside a steep edge they take in its tail.", "The rest of the states lies in shells that aren't named, such as most elements' outer s, or in no orbital, as between the atoms. Most metals' empty p shells aren't projected on, so their neighbours' counts and shares take in part of that weight.", "The d shell of Sc is wide enough to take in part of the neighbours' states, so its weight in the filled states and at the Fermi level can be too high.", "These states are calculated without spin–orbit coupling, which would split In 5p."], "values": {"filled_shells": {"Sc 3d": {"electrons_per_atom": 1.9, "centre_eV": -1.23, "lower_mark_eV": -3.7, "upper_mark_eV": -0.2}, "In 5s": {"electrons_per_atom": 1.4, "centre_eV": -5.94, "lower_mark_eV": -7.1, "upper_mark_eV": -3.2}, "In 5p": {"electrons_per_atom": 3.2, "centre_eV": -2.16, "lower_mark_eV": -4.1, "upper_mark_eV": -0.7}}, "states_at_the_fermi_level_per_eV_per_atom": 0.47, "mean_states_per_eV_per_atom_in_ranges_from_the_fermi_level": {"−1.5 to 0 eV": 0.68, "−0.3 to 0 eV": 0.66, "0 to 0.3 eV": 0.93, "0 to 1.5 eV": 1.01}, "shares_at_the_fermi_level_percent": {"Sc 3d": 72, "In 5p": 11, "the rest": 17}, "states_at_the_fermi_level_per_eV_per_atom_of_its_element": {"Sc 3d": 0.76, "In 5s": 0.007, "In 5p": 0.23}}, "structure": {"cell": {"a": 4.993, "c": 9.55}, "sites": [["Sc", "2c", 0, 0, 0.3276], ["Sc", "2d", "1/3", "2/3", 0.1291], ["Mg", "1a", 0, 0, 0], ["Mg", "2d", "1/3", "2/3", 0.4843], ["In", "2d", "1/3", "2/3", 0.8048]], "relaxed_in": "r²SCAN", "starting_structure": "a calculated one from the Alexandria database"}, "ground_state": {"method": "r²SCAN", "program": "our DFT code", "energy_above_hull_meV_per_atom": 45, "magnetic_order": "none"}, "notes_on_the_results": {"notes": ["Within 1.5 eV of the Fermi level the density of states, per eV and atom and averaged over about 0.1 eV, is highest (1.36) at +1.45 eV. Within 1.5 eV of the Fermi level it is lowest (0.42) at +0.50 eV."]}, "run_times": {"this_property": ["Our DFT code, r²SCAN single point with density of states (9 atoms, 256 k-points, 1,575-point k-mesh for the density of states): 14 s on 16 vCPUs (AMD EPYC)."]}}